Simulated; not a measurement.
{"film": "amorphous Ga–Zn oxide (Ga:Zn = 1:5)", "defect": "an added O₂ molecule", "series": "O₂ molecules in amorphous Ga–Zn oxide (Ga:Zn = 1:5), from site to site", "method": "Plane-wave PAW DFT in our DFT code, at the one k-point (¼, ¼, ¼) and at the film's own fixed lattice. r²SCAN found the structures, with the middle of a smooth cutoff at 330 eV in the searches and then at 540 eV. HSE06, DD-PBE0 and HISS are single points at those structures, at 510 eV. DD-PBE0 has 1/ε∞ = 0.288 of exact exchange, by the film's calculated ε∞, and HISS is a double range-separated hybrid. An even number of electrons was relaxed without spin, and then tested for a lower magnetic state in r²SCAN, but not in the hybrids. \"HSE06, relaxed\" is no single point, but has each structure converged again in HSE06. At each charge DFT relaxed starting structures about the site. Where a first round of those gave a form of the wanted sort, with an even number of electrons, a learned potential proposed more. The lowest form of that sort was taken, which needn't be the lowest in the cell. Where hops were searched, it then settled, step by step, into any lower minimum that it reaches with its charge kept, either over less than 0.2 eV or, if that minimum is no hop away, by a way no higher than its lowest hop. The film wasn't annealed about it. The two added O stay bonded: as a molecule at 0, a superoxide at −1 and a peroxide at −2. Unlike other even forms, the molecule was relaxed with spin, as a triplet, and has to keep at least 1.4 of its spin of 2 on its own atoms. Two separate added O may lie lower, and so may the charge −4, as two oxide ions. The first starts lay within about 3.5 Å of the chosen O, and were followed wherever they relaxed to. No dispersion correction was added, which would lower a molecule's energy in the film. Its turning and rattling are treated as harmonic vibrations, which is crude in a wide void. A formation energy has the Fermi level at the same method's conduction edge, counts O from ½O₂ at rest, and has Kumagai and Oba's correction for a charge's images. A level (q/q′) is the Fermi level at which those charges' lowest forms tie. Unless they say otherwise, levels are counted from the same method's conduction edge in the perfect cell, with its atoms at rest, so a positive one is in the band. The valence edge is that cell's highest filled level, and a level under it means that the holes would rather be in the band. Two charges' forms may lie at different places, and what is calculated from both then includes the energy of that move. The edges are from a 2×2×2 mesh through Γ. Electrons that spread over more than a quarter of the atoms are the band's, and give no value. Atoms' charges and spins, lengths and harmonic wavenumbers are r²SCAN's, the last with all but the defect's own atoms held. A free energy adds the ideal gases, those atoms' modes and an O₂'s spin states, less the chosen O's three modes for each O of the film that those atoms include or replace, and no other change in the film's vibrations or edges. To see whether the glass itself had relaxed, each of r²SCAN's forms was undone and relaxed, which can miss a gain. A form one hop away wasn't, and may include one. It's the end of a hop that was recorded, and others may end lower. In, Ga and Zn count as bonded to O, F or N within 2.65, 2.35 and 2.5 Å, and to Cl within 0.35 more. Two anions are bonded within 2.1 Å, or 2.3 with Cl. A metal's count of O leaves out an added O₂. Its bond to O is broken or made if it passes that length by 0.15 Å on both sides. Coordinates are in Å from the middle of the defect's anions, or from the O that has most of a lone hole, as are a form's distances to the chosen site and to other forms. The film's change leaves out any atom that is added or taken out, with its bonds.", "film's_making": "The film is modelled by 7 cubic, periodic and stoichiometric cells of 150 atoms, with no surface and no hydrogen of their own. A learned potential cooled each from a melt, at 30 K/ps from 1,900 to 700 K, at no pressure. Most compositions were cooled more slowly, but those like this one then tend to crystallise. 1 more of this film's cells was dropped for beginning to crystallise. r²SCAN relaxed the cells to zero pressure, though a cube keeps a shear stress of about 1 GPa, and aged them: it put a vacancy (neutral, and +2) or a proton at each O, or a hydride beside each metal atom, relaxed, undid that and relaxed again, and kept any form that was over 0.04 eV lower with no O–O or metal–metal bond. A wider search can still find lower ones. A sputtered or ALD film isn't made so, and its structure may differ.", "known_errors": "At 30 sites of ten such defects in three compositions, r²SCAN's search was repeated with up to twice the starts and other random shakes. Of their 55 forms, 51 kept their energy within 0.05 eV. The other four differed by 0.3 to 0.5 eV (20 to 35% of r²SCAN's mean gap), two each way, so a search can miss a lower form. In cells four times as large, relaxed again in r²SCAN at the lower cutoff and with no new search, 55 formation energies moved by 0.13 eV, and 39 levels by 0.12 (root mean squares; both about 9% of that gap). Those of charged added O, of two holes and of two trapped electrons moved by up to 0.5. At the same structures, 16 r²SCAN levels differed in VASP by 0.04 eV, and 47 formation energies by 0.08 (root mean squares; 3 and 6% of that gap). From each method's conduction edge, 27 two-electron levels of added O, and of N, F or Cl in an O's place, lay on average 0.60 eV higher in r²SCAN than in the RPA with G₀W₀'s edge, and 0.42 higher in HSE06 (20 and 14% of G₀W₀'s gap). DD-PBE0's and HISS's differed from the RPA's by 2 and 4% of it (root mean squares).", "lab_check": "No energy or level of this defect in an amorphous film was compared with a measurement, so those and their trends with composition are unchecked. We found no sound measured energy of a peroxide of In, Ga or Zn. In crystals, the enthalpies of making Li₂O₂, SrO₂ and BaO₂ from their metals' oxides and O₂ were compared with measured ones, at 298 K and with r²SCAN's harmonic modes. HSE06's were too high by 0.29 eV for each added O (a root mean square; 49% of their size), which misses our bar of 0.2 eV, DD-PBE0's by 49%, HISS's by 41% and r²SCAN's by 27%. HSE06's changes between metals were off by 17% of the measured changes, within our bar of 50%. HSE06's gap of amorphous InGaZnO₄ is 21% under measured ones, and DD-PBE0's and HISS's are 8 to 9% over.", "cell": {"atoms": "Ga12 Zn60 O78", "side_Å": 12.41, "film's_density_g/cm³": 5.27}, "site": "cell 3, site 72, an O that was chosen beside its cell's widest void", "cell's_gap_eV": {"r²SCAN": 1.32, "HSE06": 2.51, "DD-PBE0": 3.58, "HISS": 3.39, "HSE06, relaxed": 2.53}, "calculated_static_permittivity_in_the_correction": 11.1, "charges": [{"charge": "0", "starting_structures": "28, of which 2 shared their charge with a band, or had another spin on the molecule", "it_is": "a triplet O₂ molecule", "bonds": ["O–O at 1.211 Å"], "its_anions": [{"atom": "O", "its_metals_(and_how_many_O_each_has)": "Zn at 2.49 Å (4 O)", "Bader_charge_e": -0.07, "spin": 0.91}, {"atom": "O", "its_metals_(and_how_many_O_each_has)": "none", "Bader_charge_e": -0.04, "spin": 0.94}], "from_the_chosen_site_Å": 3.06, "film's_change": {"furthest_move": "O by 0.12 Å"}, "atoms_within_3.5_Å_xyz": "O 0.25 -0.54 -0.09; O -0.25 0.54 0.09; Zn 2.39 -0.24 -1.33; O 0.88 0.11 -2.71; O -0.46 -1.85 2.14; O -2.83 -0.49 0.52; Zn -2.46 0.98 1.65; O 3.10 -0.12 0.51; O 0.69 1.85 2.48; Zn -0.46 1.56 -2.84; O -0.91 2.80 -1.48; Zn 2.46 1.36 1.96; O -1.22 -1.89 -2.59; Zn -2.45 -2.26 0.90", "its_own_atoms'_wavenumbers_cm⁻¹": [1545, 198, 151, 119, 97, 87], "formation_energy_eV": {"r²SCAN": 0.1, "HSE06": 0.5, "DD-PBE0": 0.48, "HISS": 0.42, "HSE06, relaxed": 0.49}, "to_add_for_a_free_energy_eV": {"against": "0.2 bar of O₂", "100 °C": 0.6, "250 °C": 0.82}}, {"charge": "−1", "starting_structures": "14", "it_is": "a superoxide ion", "bonds": ["O–O at 1.338 Å"], "its_anions": [{"atom": "O", "its_metals_(and_how_many_O_each_has)": "Zn at 2.02 Å (3 O), Zn at 2.49 Å (3 O)", "Bader_charge_e": -0.43, "spin": 0.45}, {"atom": "O", "its_metals_(and_how_many_O_each_has)": "Zn at 2.03 Å (3 O)", "Bader_charge_e": -0.37, "spin": 0.47}], "from_the_chosen_site_Å": 3.81, "film's_change": {"furthest_move": "Zn by 1.47 Å", "move_over_0.5_Å": "1 Zn and 1 O", "bonds_broken": "3 Zn–O", "bonds_made": "1 Zn–O"}, "its_own_atoms'_wavenumbers_cm⁻¹": [1161, 381, 341, 166, 146, 118], "highest_filled_Kohn–Sham_level,_where_it's_over_the_valence_edge_and_lies_at_the_defect,_from_the_conduction_edge_eV": {"r²SCAN": -0.88, "HSE06, relaxed": -2.09}, "formation_energy_eV": {"r²SCAN": -0.17, "HSE06": -0.05, "DD-PBE0": -0.54, "HISS": -0.59, "HSE06, relaxed": -0.08}, "of_which_the_images'_correction_in_r²SCAN_eV": 0.1, "to_add_for_a_free_energy_eV": {"against": "0.2 bar of O₂", "100 °C": 0.68}}, {"charge": "−2", "starting_structures": "40", "it_is": "a peroxide ion", "bonds": ["O–O at 1.488 Å"], "its_anions": [{"atom": "O", "its_metals_(and_how_many_O_each_has)": "Zn at 2.00 Å (3 O), Zn at 2.01 Å (4 O)", "Bader_charge_e": -0.68}, {"atom": "O", "its_metals_(and_how_many_O_each_has)": "Zn at 2.03 Å (3 O), Zn at 2.04 Å (3 O), Zn at 2.18 Å (4 O)", "Bader_charge_e": -0.72}], "from_the_chosen_site_Å": 2.72, "film's_change": {"furthest_move": "Zn by 2.05 Å", "move_over_0.5_Å": "3 Zn and 3 O", "bonds_broken": "5 Zn–O", "bonds_made": "2 Zn–O"}, "its_own_atoms'_wavenumbers_cm⁻¹": [853, 514, 411, 379, 274, 225], "highest_filled_Kohn–Sham_level,_where_it's_over_the_valence_edge_and_lies_at_the_defect,_from_the_conduction_edge_eV": {"r²SCAN": -0.65, "HSE06": -1.89, "DD-PBE0": -2.98, "HISS": -2.82, "HSE06, relaxed": -1.83}, "formation_energy_eV": {"r²SCAN": -0.36, "HSE06": -0.52, "DD-PBE0": -1.47, "HISS": -1.55, "HSE06, relaxed": -0.56}, "of_which_the_images'_correction_in_r²SCAN_eV": 0.42, "to_add_for_a_free_energy_eV": {"against": "0.2 bar of O₂"}}], "between_the_charges'_forms_in_r²SCAN_Å": {"0 and −1": 1.0, "0 and −2": 1.6, "−1 and −2": 1.7}, "levels_from_the_conduction_edge_eV": {"(0/−2)": {"r²SCAN": -0.23, "HSE06": -0.51, "DD-PBE0": -0.98, "HISS": -0.99, "HSE06, relaxed": -0.52}, "(0/−1)": {"r²SCAN": -0.27, "HSE06": -0.55, "DD-PBE0": -1.02, "HISS": -1.01, "HSE06, relaxed": -0.56}, "(−1/−2)": {"r²SCAN": -0.19, "HSE06": -0.47, "DD-PBE0": -0.93, "HISS": -0.96, "HSE06, relaxed": -0.48}}, "correlation_energy_U,_the_second_electron's_level_less_the_first's_eV": {"r²SCAN": 0.08, "HSE06": 0.08, "DD-PBE0": 0.08, "HISS": 0.06, "HSE06, relaxed": 0.08}, "stablest_of_these_charges_at_the_conduction_edge,_before_any_hop": {"r²SCAN": "−2", "HSE06": "−2", "DD-PBE0": "−2", "HISS": "−2", "HSE06, relaxed": "−2"}, "those_methods_agree_on_it": true, "note_on_the_runs": "A run of rough relaxations has up to four, with the time of all and the steps of the longest.", "run_times": ["rough r²SCAN relaxations of a search, in our DFT code, 7 runs (152 atoms): 423 to 880 s each on 8 vCPUs (AMD EPYC).", "rough r²SCAN relaxations of a search, in our DFT code, 29 runs (150 to 152 atoms): 62 to 2,697 s each on 4 vCPUs (AMD EPYC, Intel Xeon).", "relaxations with a learned potential, and not DFT, 2 runs (152 atoms): 4 to 5 s each on one shared H100.", "r²SCAN relaxation and single point, in our DFT code (152 atoms): 478 s on 16 vCPUs (AMD EPYC).", "single points in HSE06, DD-PBE0, HISS, with the search for lower states, in our DFT code, 4 runs (150 to 152 atoms): 48 to 273 s each on one H100.", "HSE06 relaxation and single point, in our DFT code, 4 runs (150 to 152 atoms): 21 to 96 s each on one H100.", "r²SCAN force constants by finite differences, in our DFT code, 4 runs (150 to 152 atoms): 206 to 2,449 s each on 8 vCPUs (AMD EPYC, Intel Xeon).", "r²SCAN relaxation and single point, in our DFT code, 3 runs (150 to 152 atoms): 212 to 815 s each on 8 vCPUs (Intel Xeon).", "the molecule O₂ in each method, in our DFT code (2 atoms): 270 s on 8 vCPUs (AMD EPYC).", "single points in r²SCAN, HSE06, DD-PBE0, HISS, with the search for lower states, in our DFT code (150 atoms): 154 s on one H100.", "single points in HSE06, with the search for lower states, in our DFT code (150 atoms): 33 s on one H100."]}